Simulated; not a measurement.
{"formula": "PtZn3", "space_group": "I4/mmm", "property": "electron–phonon coupling and superconductivity", "method": {"name": "Harmonic phonons and their coupling to the electrons by linear response in r²SCAN, without spin–orbit coupling, and then the isotropic Eliashberg equations, with an assumed μ* of 0.13, the conventional value (arXiv:cond-mat/9604124), which we take at the phonons' root mean square energy", "program": "dft", "known_error": "In our tests on 39 superconductors it gave 0.3 to 5.5 times the measured transition temperature, and typically 1.3 times, on 20 its λ was typically 1.5 times the value inferred from experiment, and a few metals that hardly superconduct, or don't, got transitions of up to 12 K."}, "notes": ["The mesh of phonons stands for a supercell 11 Å wide. The electrons' smearing of 0.4 eV, with which the phonons were calculated, can hide a weak charge-density wave. For the sums over the Fermi surface, the phonons and their coupling were interpolated onto a much denser mesh.", "Spin–orbit coupling is left out, which may matter with Pt.", "A transition temperature of zero means that none was found down to 0.1 K.", "Our own script gets the gap at 0 K, which is Δ and not 2Δ, from the isotropic transition by Mitrović's fit, the coherence length from that gap, and the penetration depth from λ and the plasma energy, as means over directions for a crystal without defects."], "caution": "Some of these results are doubtful; see the notes after them.", "structure": {"cell": {"a": 3.74, "c": 7.966}, "sites": [["Pt", "2a", 0, 0, 0], ["Zn", "2b", 0, 0, 0.5], ["Zn", "4d", 0, 0.5, 0.25]], "relaxed_in": "r²SCAN", "starting_structure": "a calculated one from the Materials Project"}, "values": {"electron_phonon_coupling_lambda": 0.37, "lambda_by_the_element_that_moves": {"Pt": 0.19, "Zn": 0.19}, "three_lowest_branches_share_of_lambda_percent": 64, "most_strongly_coupled_share_of_the_zone_that_gives_half_of_lambda_percent": 37, "superconducting_temperature_K": 0.1, "superconducting_temperature_at_other_mu_star_K": {"0.10": 0.28, "0.16": 0}, "superconducting_temperature_anisotropic_K": 0.18, "superconducting_temperature_by_mcmillans_formula_K": 0.12, "superconducting_temperature_by_allen_and_dynes_formula_K": 0.12, "superconducting_gap_meV": 0.015, "london_penetration_depth_nm": 34, "coherence_length_nm": 11000, "sommerfeld_coefficient_with_phonon_enhancement_mJ_per_K2_per_mol_of_formula_units": 2.8, "states_of_both_spins_at_fermi_level_per_eV_per_atom": 0.21, "plasma_energy_eV": 6.8, "root_mean_square_fermi_speed_1e6_m_per_s": 1.07, "coupling_weighted_logarithmic_mean_phonon_energy_meV": 11, "coupling_weighted_root_mean_square_phonon_energy_meV": 13, "lambda_times_mean_square_phonon_energy_meV2": 66, "phonon_energy_below_which_half_of_lambda_lies_meV": 10, "highest_phonon_energy_meV": 27}, "ground_state": {"method": "r²SCAN", "program": "dft", "energy_above_hull_meV_per_atom": 0, "magnetic_order": "none"}, "notes_on_the_results": {"notes": ["The anisotropic transition temperature is from equations that let the gap vary over the Fermi surface, and follow the density of states away from the Fermi level. At a quarter of that temperature, the middle 90% of the states at the Fermi level have gaps of 0.013 to 0.038 meV, a spread of 110% of their mean. With a transition under 1 K, that spread is unsure, and isn't among the values.", "With an eighth of the points on the mesh for the Fermi surface, λ comes out within 1%, and the transition 0.1 K lower. The full mesh's density of states is within 3% of the converged one. The phonons' own mesh wasn't refined. The phonons were calculated directly at none of the wavevectors that would double the primitive cell, so an instability there could be missed.", "The remaining notes are on the crystal's structure and ground state.", "Learned potentials relaxed some other structures of this formula and put them higher, and DFT didn't calculate them, so one may still be lower."]}, "run_times": {"this_property": ["r²SCAN single point (4 atoms, 147 k-points): 6 s on 4 vCPUs (Intel Xeon).", "r²SCAN relaxation (4 atoms, 800 k-points, 5 steps): 12 s on 4 vCPUs (Intel Xeon).", "r²SCAN relaxation (4 atoms, 3,888 k-points, 6 steps): 12 s on 16 vCPUs (Intel Xeon).", "r²SCAN DFPT electron–phonon coupling with its ground state, Boltzmann resistivity and Eliashberg equations (4 atoms, 9×9×9 k-mesh, 3×3×3 q-mesh, 22×22×22 fine k- and q-mesh): 38 min on 16 vCPUs (Intel Xeon).", "Together these used 10 vCPU-hours."]}}